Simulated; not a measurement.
{"formula": "Ba2GdMoO6", "space_group": "C2/m", "property": "phonon spectrum", "method": {"name": "harmonic phonons by finite displacements in r²SCAN+U", "program": "The DFT code for the forces and phonopy 4.13 for the interpolation, with our own scripts for the force constants and sums", "known_error": "In our tests of r²SCAN on magnetic insulators, mostly with a U, the highest optical frequency at Γ, without any longitudinal shift, was typically 1% from the measured one and at worst 35% (17 crystals), and the entropy, which lacks the spins' part, up to 22% too low (4)."}, "notes": ["The force constants are from frozen waves at 8 distinct wavevectors, on a superlattice that is at least 11 Å across.", "Its magnetic state has less symmetry than its space group, as has any distortion that comes with it, which can split modes, and where it makes two kinds of one named point, the softer is listed.", "The LO–TO splitting is from Born charges and ε∞ found by perturbation theory with PBEsol+U, on the crystal as relaxed in PBEsol+U, with a U of 4.38 eV on Mo, so the longitudinal modes and the highest frequency are less sure than the rest.", "The sums over the modes are given whether or not the crystal survives to each temperature, and leave out anharmonicity, thermal expansion and the spins' part.", "An instability between the calculated wavevectors could be missed, as could a weak one to a uniform strain.", "The Debye temperature is that of a Debye spectrum with the same mean frequency, and can lie far from the usual one, which rests on the sound waves.", "The dispersion's lines are in the reciprocal axes of the conventional cell, and run from Γ up to the wave that doubles the primitive cell. A point with * is interpolated, which is least sure for the lowest branches, and can make a real mode imaginary. At ζ = 0 the longitudinal modes have their shift for that direction. The moments make some equivalent directions unlike. Each line is only one of those, and its indices don't say which.", "Wavevectors q are in the reciprocal axes of the conventional cell. After ≡ comes the shortest equivalent one.", "The remaining notes are on the crystal's structure and ground state.", "The gap in r²SCAN+U may be too narrow, but a U on Mo or W can also open a gap in a crystal that is really a metal.", "r²SCAN+U can choose the wrong magnetic order, or give one to a crystal that really has none."], "caution": "Some of these results are doubtful; see the notes after them.", "values": {"has_imaginary_modes": null, "highest_frequency_cm-1": 788, "optical_frequencies_at_gamma_cm-1": [20, 64, 95, 101, 103, 105, 107, 118, 132, 153, 164, 168, 196, 217, 226, 306, 318, 320, 321, 323, 340, 480, 485, 533, 537, 552, 788], "frequencies_at_zone_boundary_cm-1": {"q = (0, 0, 1/2)": [58, 69, 74, 76, 80, 97, 102, 116, 117, 125, 171, 173, 186, 198, 201, 212, 218, 253, 271, 281, 338, 353, 365, 413, 474, 479, 530, 543, 674, 777], "q = (1/2, 1/2, 1/2)": [62, 74, 77, 78, 82, 83, 116, 137, 143, 148, 153, 164, 172, 179, 185, 198, 259, 261, 290, 308, 325, 330, 359, 403, 510, 522, 531, 533, 727, 760], "q = (1, 0, 0) ≡ (0, 1, 0)": [63, 66, 70, 78, 79, 97, 99, 114, 119, 152, 154, 173, 190, 194, 198, 212, 219, 242, 265, 290, 334, 351, 361, 419, 476, 476, 523, 540, 678, 775], "q = (1, 0, 1/2)": [67, 68, 76, 78, 80, 97, 102, 107, 115, 124, 173, 183, 196, 200, 205, 236, 261, 262, 274, 282, 341, 343, 387, 402, 470, 470, 544, 560, 697, 770], "q = (1/2, 1/2, 0)": [69, 74, 76, 78, 83, 84, 123, 131, 143, 145, 150, 166, 181, 185, 186, 203, 239, 258, 282, 294, 327, 329, 362, 405, 508, 518, 531, 533, 731, 763]}, "dispersion_cm-1": {"(ζ, 0, 0)": {"ζ = 0": [0, 0, 0, 20, 64, 101, 102, 103, 105, 118, 119, 132, 164, 168, 194, 210, 226, 243, 315, 318, 321, 323, 340, 373, 485, 495, 537, 552, 694, 788], "ζ = 1/2*": [64, 65, 75, 78, 88, 92, 124, 127, 138, 147, 148, 161, 170, 195, 196, 206, 238, 253, 294, 303, 305, 320, 392, 392, 490, 514, 525, 547, 732, 771], "ζ = 1": [63, 66, 70, 78, 79, 97, 99, 114, 119, 152, 154, 173, 190, 194, 198, 212, 219, 242, 265, 290, 334, 351, 361, 419, 476, 476, 523, 540, 678, 775]}, "(0, ζ, 0)": {"ζ = 0": [0, 0, 0, 20, 64, 95, 101, 103, 105, 107, 127, 132, 153, 164, 196, 217, 226, 244, 306, 318, 320, 321, 340, 382, 480, 533, 537, 552, 647, 788], "ζ = 1/2*": [45, 51, 80, 86, 86, 95, 98, 107, 114, 129, 132, 151, 164, 173, 191, 212, 220, 239, 282, 300, 334, 342, 349, 400, 478, 515, 528, 542, 667, 778], "ζ = 1": [63, 66, 70, 78, 79, 97, 99, 114, 119, 152, 154, 173, 190, 194, 198, 212, 219, 242, 265, 290, 334, 351, 361, 419, 476, 476, 523, 540, 678, 775]}, "(0, 0, ζ)": {"ζ = 0": [0, 0, 0, 20, 64, 96, 101, 103, 105, 118, 119, 132, 157, 168, 193, 215, 226, 238, 307, 318, 321, 323, 340, 379, 485, 531, 537, 552, 648, 788], "ζ = 1/4*": [35, 48, 63, 89, 91, 93, 98, 101, 116, 130, 142, 156, 171, 174, 186, 214, 226, 233, 285, 297, 335, 341, 355, 396, 481, 506, 530, 542, 667, 783], "ζ = 1/2": [58, 69, 74, 76, 80, 97, 102, 116, 117, 125, 171, 173, 186, 198, 201, 212, 218, 253, 271, 281, 338, 353, 365, 413, 474, 479, 530, 543, 674, 777]}}, "density_of_states": {"bin_width_cm-1": 40, "percent_of_modes": [0, 12, 13, 12, 11, 7, 5, 8, 5, 4, 2, 1, 6, 7, 0, 0, 1, 2, 1, 3]}, "mean_frequency_cm-1": 269, "mean_frequency_by_element_cm-1": {"Ba": 93, "Gd": 148, "Mo": 254, "O": 351}, "debye_temperature_of_the_mean_frequency_K": 517, "widest_gap_cm-1": 76, "branch_groups": [{"branches": 24, "range_cm-1": [0, 419], "kinetic_energy_percent": {"O": 51, "Ba": 25, "Gd": 12, "Mo": 12}}, {"branches": 4, "range_cm-1": [470, 571], "kinetic_energy_percent": {"O": 97}}, {"branches": 1, "range_cm-1": [647, 738], "kinetic_energy_percent": {"O": 94}}, {"branches": 1, "range_cm-1": [760, 788], "kinetic_energy_percent": {"O": 99}}], "zero_point_energy_meV_per_atom": 50.1, "vibrational_free_energy_meV_per_atom": {"50 K": 50, "100 K": 47, "200 K": 32, "298 K": 8, "600 K": -103, "1000 K": -308}, "vibrational_entropy_J_per_K_mol_atoms": {"50 K": 2.8, "100 K": 8.7, "200 K": 19.1, "298 K": 27.0, "600 K": 42.8, "1000 K": 55.1}, "isochoric_heat_capacity_J_per_K_mol_atoms": {"50 K": 5.6, "100 K": 11.8, "200 K": 18.2, "298 K": 21.0, "600 K": 23.7, "1000 K": 24.5}, "isochoric_specific_heat_at_298_K_J_per_g_K": 0.337, "mean_on_site_force_constant_N_per_m": {"Ba": 85, "Gd": 244, "Mo": 456, "O": 151}, "rms_displacement_along_one_axis_at_298_K_Å": null, "rms_displacement_along_one_axis_at_0_K_Å": null, "rms_displacement_by_axis_at_298_K_Å": null}, "structure": {"cell": {"a": 8.336, "b": 8.566, "c": 5.948, "beta": 134.45}, "sites": [["Ba", "4g", 0, 0.2516, 0], ["Gd", "2c", 0, 0, 0.5], ["Mo", "2d", 0, 0.5, 0.5], ["O", "4h", 0, 0.2642, 0.5], ["O", "4i", 0.2419, 0, 0.438], ["O", "4i", 0.2963, 0, 0.0289]], "relaxed_in": "r²SCAN+U (U = 2.7 eV on Mo)", "starting_structure": "a calculated one from the Materials Project"}, "ground_state": {"method": "r²SCAN+U", "program": "dft", "energy_above_hull_meV_per_atom": 0, "magnetic_order": "antiferromagnetic"}, "notes_on_the_results": {"notes": ["The optical frequencies at Γ are without the shift of the longitudinal modes, which takes none above the highest.", "The zone's boundary is listed only where a wave doubles the cell. The softest mode there has 62% of its kinetic energy on O and 38% on Ba. O moves furthest.", "A mode at Γ or on the zone's boundary is too soft, beside the calculation's noise, to be sure of its frequency or that it's real, so the displacements are unsettled and may be far off, and the sums at 50 to 200 K are less sure than the rest.", "The forces are those of its calculated antiferromagnetic order at 0 K.", "The remaining notes are on the crystal's structure and ground state.", "The crystal's relaxation began in space group P-1 with 10 atoms in the primitive cell, and ended within 0.03 Å of the higher symmetry of space group C2/m."]}, "run_times": {"this_property": ["r²SCAN+U single point, 151 runs (spin-polarised): from 32 s (20 atoms, 192 k-points) to 3.2 min (40 atoms, 96 k-points) on 16 vCPUs (AMD EPYC), summing to 4.2 h.", "PBEsol+U single point, 4 runs (20 atoms, spin-polarised): from 13 s (24 k-points, light settings) to 19 s (36 k-points) on 4 vCPUs (AMD EPYC), summing to 66 s.", "PBEsol+U single point (20 atoms, 192 k-points, spin-polarised): 26 s on 16 vCPUs (AMD EPYC).", "PBEsol+U search for the lowest filling of the orbitals, 2 runs (20 atoms, 8 k-points, spin-polarised, light settings): 14 s to 2.6 min each on 4 vCPUs (AMD EPYC).", "PBEsol+U relaxation, 2 runs (20 atoms, spin-polarised): 34 s (150 k-points, 2 steps) and 1.9 min (64 k-points, 18 steps) on 16 vCPUs (AMD EPYC).", "PBEsol+U single point with band energies, 3 runs (20 atoms, 150 k-points, spin-polarised): from 17 s (bands at 36 k-points) to 50 s (bands at 243 k-points) on 16 vCPUs (AMD EPYC), summing to 89 s.", "PBEsol+U DFPT permittivity and Born charges with their ground state (20 atoms, 72 k-points, further k-points of its own for the field's response, spin-polarised): 2.4 min on 16 vCPUs (AMD EPYC).", "phonopy, phonon spectrum and thermal properties from given force constants (10 atoms): 5 s on 4 vCPUs (AMD EPYC).", "phonopy, phonon density of states from given force constants (10 atoms): 3 s on 4 vCPUs (AMD EPYC).", "phonopy, phonon dispersion from given force constants (10 atoms): 1 s on 4 vCPUs (AMD EPYC).", "Together these used 69 vCPU-hours."]}}